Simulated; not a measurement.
{"formula": "PbUHfS6", "space_group": "P-31c", "property": "Bader charges", "method": {"name": "r²SCAN+rVV10, with Bader's analysis of the density", "program": "our DFT code", "known_error": "In our tests on over 100 crystals, our DFT code's and VASP's mean charges of an element differed by 0.01 e in the median, and by about 0.3 e at most, in perchlorates, where our DFT code's match a calculation with all the electrons."}, "notes": ["A Bader charge is not an oxidation state: in a salt it's usually smaller, and in an alloy it also counts how the atoms share the space.", "Our own script averages the atoms' charges, and gives any maximum of the density on a bond between two like atoms of a non-metal or metalloid to those atoms.", "The values leave out spin–orbit coupling.", "The remaining notes are on the crystal's structure and ground state.", "The ground state's two gaps alone don't show whether spin–orbit coupling has inverted the bands.", "Without spin–orbit coupling, the gap in r²SCAN+rVV10 of a compound of Pb, Bi or Po can be far wider than the real one, as it is in PbTe and Bi₂Te₃.", "With spin–orbit coupling a gap in r²SCAN+rVV10 is usually too narrow, unless the bands are inverted, so it needn't be nearer the real one than the gap without."], "structure": {"cell": {"a": 6.578, "c": 12.221}, "sites": [["Pb", "2b", 0, 0, 0], ["U", "2c", "1/3", "2/3", 0.25], ["Hf", "2d", "2/3", "1/3", 0.25], ["S", "12i", 0.002, 0.3727, 0.6308]], "relaxed_in": "r²SCAN+rVV10", "starting_structure": "a calculated one from the Alexandria database"}, "values": {"mean_charges_e": {"Pb": 1.2, "U": 2.19, "Hf": 2.23, "S": -0.94}, "mean_basin_volumes_Å3": {"Pb": 24.4, "U": 17.3, "Hf": 12.3, "S": 29.1}}, "ground_state": {"method": "r²SCAN+rVV10", "program": "our DFT code", "energy_above_hull_meV_per_atom": 97, "magnetic_order": "none"}, "run_times": {"this_property": ["Our DFT code, r²SCAN+rVV10 single point with Bader charges (18 atoms, 108 k-points): 35 s on 16 vCPUs (Intel Xeon)."]}}